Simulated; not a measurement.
{"material": "amorphous SiO₂/largely crystalline HfO₂ with an oxide layer of 50% Tb and 50% W", "family": "dipole layers between amorphous silica and largely crystalline hafnia", "design": {"dopant": "W", "codopant": "Tb", "share": 50}, "added_cations_1e14_per_cm2": {"Tb": 3.63, "W": 3.63}, "method": "Learned potentials made this structure. NEP89 quenched the two films, and PET-MAD relaxed them, and then, with every mass set to 25 u, melted the middle of the stack at 5000 K, held it at 3200 K for 4.5 ps, cooled it to 1400 K in 9 ps and then to 100 K, and relaxed it. r²SCAN in our DFT code at 500 eV (PAW, Γ point, dipole correction) then relaxed it for up to 12 steps, towards 0.12 eV/Å. Atoms tagged 0 stayed where the potentials put them, and those tagged 2 moved as one body. The undoped stacks' and crystalline oxides' values were calculated beforehand in our DFT code, with the same PAW files. A threshold shift is the vacuum step of a blank, which is the same stack with a layer of HfO₂, less this stack's. The learned potential is poor for open 4f shells, so it melted Y in place of Tb, and only the DFT relaxation tells the two apart. There Tb is trivalent, with its 4f electrons held in the core, so their levels are left out of the gap.", "check_against_measurements": "This method missed its check: for six elements, differences between mean shifts were 0.32 V off, where 0.25 was allowed and predicting no change gives 0.44. That supports a large change's direction, and not its size. The other quantities are unchecked. No measured shift was compared for Tb. No measured shift was compared for W.", "limits": "There is no silicon channel, gate metal or fixed charge, and the layer was put at the interface by hand. The potentials have no explicit long-range electrostatics. PET-MAD's energies favour large dipoles more than r²SCAN's do, so it probably exaggerates differences between layers. The slab's free faces can set its gap. The melt's height is fixed by an assumed volume for each oxide, which the added thickness mostly repeats.", "note": "This is one small glass. Its step scatters from glass to glass by 0.6 to 1.2 V, depending on the layer, so only the mean of many is a prediction. A state's shares are as our DFT code divides it among the atoms, and another division would give other shares.", "caution": "Some of these results are doubtful; see the notes after them.", "zero_of_the_shifts": "The blank only adds HfO₂ to HfO₂, which should shift nothing, yet its vacuum step lies 0.26 ± 0.05 V from that of the stack with no layer, for an unknown cause. So the zero of these shifts is unsure by about that much, and those from the blank were mostly more negative than the measured ones. This layer's mean shift is negative from the blank and positive from the stack with no layer, so the calculation doesn't show which way it moves a threshold.", "threshold_shift_of_all_cells_V": {"mean": -0.208, "standard_error": 0.063, "cells": 125, "mean_from_the_stack_with_no_layer": 0.048}, "r2SCAN": {"vacuum_step_hafnia_less_silica_eV": -2.726, "slab_gap_eV": 3.097, "highest_filled_state_shares": {"Si": 0.04, "O": 0.94, "Hf": 0.0, "Tb": 0.02, "W": 0.0}, "lowest_empty_state_shares": {"Si": 0.01, "O": 0.39, "Hf": 0.03, "Tb": 0.06, "W": 0.52}, "threshold_shift_V": 1.485, "largest_force_left_eV_per_angstrom": 0.095, "dopants": {"Tb": {"effective_coordination_number": 5.53, "oxygen_bond_angstrom": 2.278, "share_of_its_oxygens_on_Si": 0.3, "share_of_its_oxygens_on_Hf": 0.3}, "W": {"effective_coordination_number": 4.28, "oxygen_bond_angstrom": 1.819, "share_of_its_oxygens_on_Si": 0.11, "share_of_its_oxygens_on_Hf": 0.39}}, "Si_O_Si_bridges": 44, "oxygens_on_one_Si": 8, "O_O_bonds": 0}, "structure_from_the_learned_potentials": {"cell_angstrom": [10.5, 10.5, 30.0], "elements": "Si Si O O O O Si Si O Si Si Si O O Si O O O O O Si Si Si O Si Si O O Si Si O Si O O O O O Si Si O O O O O O O O O O O Si O Si O O O Si O O O Si O O O O O O O O Si Si O O O O O Hf Hf Hf O O O Hf O O O O O Hf O Hf O Hf O O O O Hf O O Hf O Hf Hf Hf O O Hf Hf O Hf O O O O O Hf O O O O O Hf Hf Hf O Hf O Hf O O O O O O Hf O O O O O Hf O Hf Tb O O O O W Tb W O O O W O Tb O O O Tb O O O W O O O O", "tags": "11101110100010000010101010011111000100001110011001001010010111100110010111211111121212222121212112221222111211222212111221212112221111222222112111111111111111111111111111", "positions_angstrom": [[2.641, 8.86, 15.129], [8.119, 1.035, 9.187], [1.877, 5.729, 9.554], [2.651, 1.291, 7.221], [3.634, 9.304, 13.883], [7.847, 8.994, 13.038], [3.956, 8.702, 12.379], [8.625, 1.405, 6.112], [6.353, 7.724, 19.138], [2.862, 2.906, 7.152], [1.826, 6.92, 8.505], [10.411, 3.842, 6.062], [3.66, 7.12, 12.265], [6.499, 3.457, 7.385], [7.624, 4.631, 7.429], [4.256, 3.054, 6.23], [7.015, 5.874, 6.605], [8.949, 10.359, 5.689], [5.516, 8.962, 12.066], [7.37, 8.236, 5.564], [0.183, 0.362, 10.898], [3.783, 0.12, 7.259], [2.606, 4.348, 9.941], [3.461, 9.398, 6.228], [6.968, 8.251, 11.891], [7.291, 8.768, 8.77], [8.755, 1.414, 7.755], [7.444, 4.784, 14.161], [0.193, 3.245, 11.575], [7.925, 3.874, 10.255], [0.13, 1.673, 11.874], [3.71, 5.519, 12.46], [2.096, 7.242, 5.359], [6.136, 8.044, 7.88], [7.091, 1.838, 5.626], [2.436, 5.115, 13.384], [9.135, 4.276, 6.975], [0.604, 6.722, 5.846], [6.324, 7.329, 6.416], [3.176, 3.6, 8.61], [2.946, 9.373, 16.687], [0.24, 9.554, 11.757], [7.461, 2.366, 9.834], [7.843, 4.937, 8.993], [9.776, 2.42, 5.48], [6.905, 6.715, 12.374], [1.668, 8.347, 9.254], [1.421, 3.504, 6.645], [3.222, 7.095, 7.681], [9.478, 3.807, 10.679], [3.409, 7.758, 6.203], [8.639, 8.682, 7.811], [6.657, 5.19, 12.818], [4.869, 7.239, 5.694], [3.134, 9.448, 11.231], [10.0, 7.893, 5.581], [8.78, 8.806, 6.162], [1.463, 0.392, 9.861], [7.026, 10.352, 9.018], [7.014, 4.285, 11.518], [0.826, 5.428, 13.499], [5.069, 5.061, 13.193], [1.542, 3.436, 10.709], [5.224, 0.85, 7.034], [3.758, 9.966, 8.72], [0.186, 4.015, 13.0], [3.743, 4.75, 11.019], [0.204, 5.249, 5.225], [0.657, 6.54, 7.463], [2.51, 9.655, 9.76], [5.748, 2.313, 6.513], [9.308, 0.444, 10.06], [6.403, 6.007, 21.09], [3.926, 2.358, 20.839], [8.03, 2.47, 24.769], [6.412, 2.41, 21.074], [7.638, 6.148, 19.384], [5.18, 4.206, 20.633], [4.947, 7.744, 20.603], [7.991, 9.6, 17.259], [6.078, 2.562, 17.652], [2.78, 5.975, 24.763], [0.072, 7.633, 20.577], [10.472, 2.473, 24.712], [1.306, 0.867, 19.182], [8.032, 5.969, 24.764], [2.773, 9.474, 24.767], [10.426, 7.726, 22.755], [9.176, 7.722, 24.342], [8.877, 8.002, 19.65], [6.59, 9.47, 23.242], [1.232, 2.518, 21.122], [9.177, 0.719, 24.344], [1.233, 5.913, 21.02], [7.703, 4.217, 22.952], [9.27, 5.714, 20.439], [8.687, 0.302, 20.03], [3.924, 0.721, 24.342], [5.176, 0.72, 22.757], [7.705, 0.718, 22.956], [2.666, 2.456, 19.29], [5.176, 7.719, 22.755], [3.924, 7.723, 24.339], [3.926, 4.222, 24.344], [10.441, 0.856, 20.669], [6.248, 9.423, 21.13], [3.9, 6.027, 20.76], [1.34, 5.975, 23.236], [7.513, 9.42, 19.133], [2.556, 5.588, 17.181], [6.59, 5.969, 23.241], [7.704, 7.721, 22.954], [5.176, 4.22, 22.759], [10.427, 0.721, 22.756], [0.728, 9.498, 21.099], [10.473, 5.974, 24.709], [2.54, 5.869, 19.183], [3.825, 4.181, 19.139], [3.805, 0.828, 18.701], [2.454, 7.726, 22.948], [2.455, 0.724, 22.951], [3.718, 9.359, 20.28], [6.589, 2.467, 23.242], [7.54, 2.198, 19.312], [1.337, 9.475, 23.237], [9.261, 2.711, 20.294], [4.915, 0.558, 20.587], [10.468, 9.475, 24.711], [1.341, 2.474, 23.239], [2.779, 2.474, 24.768], [5.3, 0.233, 16.149], [7.769, 6.004, 17.298], [1.176, 4.059, 18.918], [6.874, 4.235, 19.318], [5.215, 9.47, 24.71], [9.177, 4.219, 24.339], [5.221, 2.47, 24.716], [5.222, 5.974, 24.715], [8.025, 9.47, 24.775], [2.455, 4.223, 22.952], [0.416, 1.74, 16.212], [0.02, 4.189, 20.644], [10.427, 4.22, 22.754], [2.296, 9.654, 18.529], [6.934, 4.093, 16.069], [8.828, 7.495, 15.285], [10.418, 6.513, 17.629], [6.305, 0.575, 19.158], [7.418, 8.202, 10.305], [9.744, 0.486, 16.676], [1.165, 3.886, 16.569], [4.736, 1.812, 16.691], [5.533, 7.854, 16.18], [1.129, 9.118, 14.826], [0.474, 5.533, 15.134], [9.406, 6.093, 16.303], [5.104, 5.254, 16.469], [7.128, 9.17, 15.301], [9.037, 10.486, 15.094], [1.588, 7.812, 19.238], [3.089, 7.247, 15.262], [10.063, 8.623, 13.457], [8.692, 1.645, 17.653], [9.273, 4.216, 16.401], [0.27, 6.714, 12.801], [4.201, 6.746, 16.649], [3.99, 7.244, 18.446], [2.983, 2.512, 17.052], [0.274, 9.804, 17.562], [5.138, 2.755, 15.275]]}, "structure_after_r2SCAN": {"cell_angstrom": [10.5, 10.5, 30.0], "elements": "Si Si O O O O Si Si O Si Si Si O O Si O O O O O Si Si Si O Si Si O O Si Si O Si O O O O O Si Si O O O O O O O O O O O Si O Si O O O Si O O O Si O O O O O O O O Si Si O O O O O Hf Hf Hf O O O Hf O O O O O Hf O Hf O Hf O O O O Hf O O Hf O Hf Hf Hf O O Hf Hf O Hf O O O O O Hf O O O O O Hf Hf Hf O Hf O Hf O O O O O O Hf O O O O O Hf O Hf Tb O O O O W Tb W O O O W O Tb O O O Tb O O O W O O O O", "tags": "11101110100010000010101010011111000100001110011001001010010111100110010111211111121212222121212112221222111211222212111221212112221111222222112111111111111111111111111111", "positions_angstrom": [[2.89, 8.466, 14.992], [8.156, 0.997, 9.179], [1.928, 5.74, 9.574], [2.651, 1.291, 7.221], [3.794, 9.119, 13.792], [8.049, 8.891, 12.898], [4.088, 8.58, 12.271], [8.625, 1.405, 6.112], [6.797, 7.275, 18.818], [2.862, 2.906, 7.152], [1.826, 6.92, 8.505], [10.411, 3.842, 6.062], [3.788, 6.999, 12.163], [6.499, 3.457, 7.385], [7.624, 4.631, 7.429], [4.256, 3.054, 6.23], [7.015, 5.874, 6.605], [8.949, 10.359, 5.689], [5.65, 8.851, 11.989], [7.37, 8.236, 5.564], [0.225, 0.313, 10.833], [3.783, 0.12, 7.259], [2.664, 4.355, 9.931], [3.461, 9.398, 6.228], [7.099, 8.151, 11.819], [7.291, 8.768, 8.77], [8.755, 1.414, 7.755], [7.686, 4.644, 14.063], [0.256, 3.185, 11.532], [8.009, 3.853, 10.214], [0.139, 1.617, 11.8], [3.899, 5.404, 12.369], [2.096, 7.242, 5.359], [6.136, 8.044, 7.88], [7.091, 1.838, 5.626], [2.644, 4.879, 13.262], [9.135, 4.276, 6.975], [0.604, 6.722, 5.846], [6.324, 7.329, 6.416], [3.176, 3.6, 8.61], [3.27, 8.97, 16.517], [0.376, 9.501, 11.674], [7.554, 2.338, 9.844], [7.843, 4.937, 8.993], [9.776, 2.42, 5.48], [7.066, 6.646, 12.397], [1.655, 8.348, 9.248], [1.421, 3.504, 6.645], [3.222, 7.095, 7.681], [9.567, 3.816, 10.65], [3.409, 7.758, 6.203], [8.639, 8.682, 7.811], [6.818, 5.105, 12.793], [4.869, 7.239, 5.694], [3.225, 9.362, 11.186], [10.0, 7.893, 5.581], [8.78, 8.806, 6.162], [1.529, 0.394, 9.847], [7.026, 10.352, 9.018], [7.1, 4.234, 11.476], [1.059, 5.25, 13.353], [5.234, 4.99, 13.169], [1.633, 3.443, 10.749], [5.224, 0.85, 7.034], [3.758, 9.966, 8.72], [0.299, 3.849, 13.02], [3.905, 4.687, 10.918], [0.204, 5.249, 5.225], [0.657, 6.54, 7.463], [2.536, 9.626, 9.749], [5.748, 2.313, 6.513], [9.346, 0.338, 10.008], [6.884, 5.547, 20.77], [4.395, 1.929, 20.525], [8.523, 2.001, 24.434], [6.883, 1.958, 20.767], [8.103, 5.73, 19.094], [5.641, 3.747, 20.292], [5.397, 7.269, 20.274], [8.415, 9.234, 17.02], [6.374, 2.128, 17.4], [3.273, 5.506, 24.427], [0.524, 7.155, 20.235], [10.964, 2.004, 24.376], [1.676, 0.521, 18.847], [8.525, 5.5, 24.428], [3.266, 9.005, 24.431], [10.918, 7.256, 22.42], [9.669, 7.253, 24.006], [9.255, 7.594, 19.51], [7.082, 9.001, 22.906], [1.699, 2.073, 20.806], [9.67, 0.25, 24.008], [1.709, 5.44, 20.706], [8.195, 3.748, 22.617], [9.752, 5.269, 20.126], [9.098, -0.088, 19.712], [4.416, 0.252, 24.006], [5.668, 0.251, 22.422], [8.198, 0.248, 22.62], [3.113, 2.023, 18.973], [5.669, 7.25, 22.419], [4.416, 7.254, 24.003], [4.419, 3.753, 24.008], [10.866, 0.426, 20.338], [6.701, 8.963, 20.807], [4.374, 5.545, 20.477], [1.833, 5.506, 22.9], [7.932, 8.985, 18.88], [2.927, 5.165, 16.88], [7.083, 5.5, 22.905], [8.196, 7.252, 22.618], [5.668, 3.751, 22.423], [10.92, 0.252, 22.42], [1.2, 9.056, 20.712], [10.965, 5.505, 24.373], [2.995, 5.403, 18.879], [4.278, 3.733, 18.81], [4.164, 0.347, 18.466], [2.946, 7.256, 22.612], [2.948, 0.255, 22.615], [4.159, 8.876, 20.025], [7.082, 1.998, 22.906], [7.968, 1.748, 18.992], [1.83, 9.005, 22.901], [9.722, 2.273, 19.936], [5.336, 0.096, 20.271], [10.96, 9.005, 24.376], [1.833, 2.004, 22.903], [3.271, 2.005, 24.432], [5.685, -0.215, 15.888], [8.089, 5.572, 17.033], [1.615, 3.626, 18.584], [7.34, 3.791, 18.988], [5.707, 9.001, 24.374], [9.67, 3.749, 24.004], [5.713, 2.001, 24.38], [5.715, 5.505, 24.379], [8.518, 9.001, 24.439], [2.947, 3.754, 22.617], [0.814, 1.311, 15.977], [0.478, 3.731, 20.307], [10.919, 3.75, 22.418], [2.636, 9.249, 18.333], [7.413, 3.667, 15.894], [9.106, 7.171, 15.106], [10.615, 6.299, 17.544], [6.708, 0.133, 18.848], [7.506, 8.112, 10.244], [10.131, 0.064, 16.427], [1.541, 3.494, 16.199], [5.13, 1.408, 16.319], [5.919, 7.399, 15.906], [1.353, 8.632, 14.741], [0.808, 5.412, 14.997], [9.76, 5.822, 16.116], [5.467, 4.772, 16.145], [7.398, 8.866, 15.095], [9.435, 10.088, 14.848], [2.059, 7.328, 18.94], [3.447, 6.891, 15.025], [10.282, 8.366, 13.273], [9.018, 1.296, 17.275], [9.743, 3.904, 16.184], [0.531, 6.48, 12.554], [4.599, 6.282, 16.347], [4.474, 6.718, 18.161], [3.404, 2.078, 16.733], [0.611, 9.384, 17.395], [5.641, 2.301, 14.916]]}, "notes_on_the_results": {"known_limit": "Where our DFT code holds a lanthanide's 4f shell in the core, it uses pslibrary's PAW files with an added f projector. That projector was set by agreement with VASP, so a repeat in VASP isn't wholly independent. "}, "run_times": ["melt and quench of 2 cells with the learned potential PET-MAD, 64 runs (170 atoms): 2,822 to 5,839 s each on 4 vCPUs (AMD EPYC, Intel Xeon).", "r²SCAN relaxation in our DFT code, 128 runs (170 atoms): 163 to 1,241 s each on 16 vCPUs (AMD EPYC, Intel Xeon).", "HSE06 single point in our DFT code, 3 runs (170 atoms): 606 to 1,069 s each on 16 vCPUs (AMD EPYC, Intel Xeon)."]}